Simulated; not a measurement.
{"formula": "K2PbP4O12", "space_group": "I-4", "property": "spin–orbit splittings at the band edges", "method": {"name": "r²SCAN with spin–orbit coupling", "program": "dft", "known_error": "In our tests on 11 semiconductors with no atom heavier than tellurium, r²SCAN's split-off energies were typically 5% under the measured ones (in Carrier and Wei, arXiv:cond-mat/0403409), while its gaps are usually too narrow, and its spin splittings have had only one test against measurement (Sakano et al., arXiv:1205.3005)."}, "notes": ["The bands, and so the gap, were made self-consistent with spin–orbit coupling, with no atom moved.", "Coordinates of k are in the reciprocal axes of the conventional cell.", "The remaining notes are on the crystal's structure and ground state.", "The gap in r²SCAN is typically 20 to 30% too narrow, by our tests.", "With spin–orbit coupling a gap in r²SCAN is usually too narrow, so it needn't be nearer the real one than the gap without."], "caution": "The crystal's structure or ground state is in some doubt; see the notes after the results.", "values": {"r²SCAN_gap_without_the_coupling_eV": 5.82, "r²SCAN_gap_with_the_coupling_eV": 4.8, "valence_top_at": "zone-boundary point k = (0, 0, 1)", "conduction_bottom_at": "near k = (0.17, 0, 1)", "valence_spin_splitting_meV": 0, "valence_spin_splitting_coefficient_α_eV_Å": "under 0.05", "conduction_spin_splitting_meV": 110, "conduction_spin_splitting_coefficient_α_eV_Å": 0.45}, "structure": {"cell": {"a": 7.423, "c": 10.276}, "sites": [["K", "4e", 0, 0, 0.1729], ["Pb", "2c", 0, 0.5, 0.25], ["P", "8g", 0.1577, 0.2214, 0.5351], ["O", "8g", 0.0557, 0.8019, 0.562], ["O", "8g", 0.1105, 0.6959, 0.0381], ["O", "8g", 0.1919, 0.7578, 0.3348]], "relaxed_in": "r²SCAN", "starting_structure": "a calculated one from the Materials Cloud three-dimensional crystals database, as copied in the data set Massive Atomic Diversity"}, "ground_state": {"method": "r²SCAN", "program": "dft", "energy_above_hull_meV_per_atom": 0, "magnetic_order": "none"}, "notes_on_the_results": {"notes": ["Without the coupling, the conduction edge at the zone-boundary point k = (0.5, 0.5, 0) has three levels within 744 meV. With it, the second pair of levels there lies 1.47 eV higher than the first, and the third 1.95 eV higher. The closest fit to one threefold level has a split-off energy of 1.59 eV. That doesn't count as a value, since levels so far apart may be unrelated, and fit by chance.", "Without the coupling, the valence edge isn't a threefold level that lies clear of the other bands, so it gets no split-off energy.", "Spins at the valence edge: the band's two branches lie within 1 meV of each other. Near the zone-boundary point k = (0, 0, 1) they have no splitting that is linear in k, or one with a coefficient under 0.05 eV Å.", "Spins at the conduction edge: the band's two branches lie 114 meV apart. The edge lies 0.141 Å⁻¹ from the zone-boundary point k = (0, 0, 1), where time reversal makes them meet, and 28 meV lower than the band there. Near that point they part by 2αk, with a linear coefficient α of 0.45 eV Å across [0 0 1] and next to nothing along it. The spins turn the opposite way to k as k goes round the point, in Dresselhaus's pattern. Their component along any one axis makes up at most 50% of their squared length, with each direction of k weighted by its splitting squared. Rashba's pattern makes up 0% of the spins' squared length, with the same weights.", "The remaining notes are on the crystal's structure and ground state.", "Learned potentials relaxed some other structures of this formula and put them higher, and DFT didn't calculate them, so one may still be lower."]}, "run_times": {"this_property": ["r²SCAN+SOC single point with band energies (19 atoms, 3×3×3 k-mesh, with a search for the band edges over many further k-points): 41 s on 16 vCPUs (AMD EPYC)."]}}